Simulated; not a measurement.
{"formula": "Sr5V3O12F", "space_group": "P6_3/m", "property": "electronic permittivity and Born charges", "method": {"name": "HSE06 perturbation theory, with the ions held, on the structure from r²SCAN", "program": "dft", "known_error": "In our tests of HSE06 on 19 crystals without moments, the electronic permittivity was typically 2% from the measured one, and at worst 35% too low."}, "notes": ["The indices and the reflectance, at normal incidence, hold well below the gap and above the vibrations, and the polarisability is by Clausius and Mossotti's relation. A single permittivity is a mean over directions, and the single index and the reflectance follow from the mean electronic permittivity. The principal indices are listed lowest first, and the birefringence is their spread.", "Tensors have x along a and y in the plane of a and b, and a Born tensor is that of the atom at its site's listed position, with a row for each direction of the field. An element's sites are numbered in the structure's order.", "The structure's stability wasn't tested in HSE06.", "The remaining notes are on the crystal's structure and ground state.", "In our tests on thirteen oxides of pentavalent V, the gap in r²SCAN was from 13% narrower than the measured one to 30% wider, and more often wider."], "values": {"electronic_permittivity": 3.1, "refractive_index": 1.76, "principal_refractive_indices": [1.753, 1.765, 1.765], "birefringence": 0.012, "reflectance_below_the_gap": 0.076, "electronic_polarisability_Å3_per_formula_unit": 31.7, "electronic_permittivity_tensor": [[3.11, 0, 0], [0, 3.11, 0], [0, 0, 3.07]], "born_charges_e": [{"site": "Sr1", "mean": 2.57, "tensor": [[2.5, -0.21, 0], [0.21, 2.5, 0], [0, 0, 2.69]]}, {"site": "Sr2", "mean": 2.63, "tensor": [[2.81, 0.23, 0], [0.04, 2.51, 0], [0, 0, 2.57]]}, {"site": "V", "mean": 3.43, "tensor": [[3.76, -0.38, 0], [-0.44, 3.27, 0], [0, 0, 3.26]]}, {"site": "O1", "mean": -2.01, "tensor": [[-3.23, -0.9, 0], [-0.94, -1.52, 0], [0, 0, -1.27]]}, {"site": "O2", "mean": -1.78, "tensor": [[-2.55, 0.81, 0], [0.83, -1.74, 0], [0, 0, -1.03]]}, {"site": "O3", "mean": -1.77, "tensor": [[-1.66, 0.21, 0.68], [0.23, -1.1, -0.47], [0.76, -0.57, -2.54]]}, {"site": "F", "mean": -1.35, "tensor": [[-1.66, 0.08, 0], [-0.08, -1.66, 0], [0, 0, -0.72]]}]}, "measured": ["Measured: refractive index 1.8416 (at 589 nm, least principal value).", "Measured: refractive index 1.8576 (at 589 nm, middle principal value)."], "structure": {"cell": {"a": 10.008, "c": 7.43}, "sites": [["Sr", "4f", "1/3", "2/3", 0.0011], ["Sr", "6h", 0.0097, 0.2494, 0.25], ["V", "6h", 0.3991, 0.3678, 0.25], ["O", "6h", 0.1656, 0.6825, 0.25], ["O", "6h", 0.5297, 0.1268, 0.25], ["O", "12i", 0.0918, 0.3411, 0.5675], ["F", "2a", 0, 0, 0.25]], "relaxed_in": "r²SCAN", "starting_structure": "a calculated one from the Materials Project"}, "ground_state": {"method": "r²SCAN", "program": "dft", "energy_above_hull_meV_per_atom": 0, "magnetic_order": "none"}, "run_times": {"this_property": ["HSE06 single point (42 atoms, 2×2×2 k-mesh): 33 s on 16 vCPUs (AMD EPYC).", "HSE06 DFPT permittivity and Born charges with their ground state (42 atoms, 2×2×2 k-mesh): 11 min on 32 vCPUs (AMD EPYC).", "Together these used 6.0 vCPU-hours."]}}